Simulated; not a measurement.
{"formula": "NaNdP2S6", "space_group": "P-1", "property": "electric field gradients and quadrupole couplings", "method": {"name": "r²SCAN", "program": "our DFT code", "known_error": "In our tests on 74 crystals, 83 quadrupole couplings of various elements lay typically 10% from the measured ones, and within 25% four times in five, though small ones can be far off."}, "notes": ["The gradients are for atoms at rest. Vzz is the tensor's principal value of largest size. A coupling is the size of eQVzz/h, for the isotope's tabulated quadrupole moment Q (Stone, IAEA, INDC(NDS)-0833, 2021). A site's number counts its element's sites in the structure's order.", "Any hyperfine field from the 4f moments of Nd is left out.", "The remaining notes are on the crystal's structure and ground state.", "Nd is calculated as trivalent, with its 4f electrons held in the core, so their moment and levels are left out. Its PAW file is pslibrary's, regenerated with an added f projector that was set by agreement with VASP.", "The gap in r²SCAN is usually too narrow, but the 4f levels that are left out, above all Pr's and Tb's, can really lie inside a wide gap, and make the real one narrower still."], "caution": "Some of these results are doubtful; see the notes after them.", "structure": {"cell": {"a": 7.029, "b": 7.283, "c": 9.271, "alpha": 87.36, "beta": 87.34, "gamma": 87.42}, "sites": [["Na", "2i", 0.0241, 0.0967, 0.2235], ["Nd", "2i", 0.4821, 0.616, 0.2492], ["P", "2i", 0.143, 0.5398, 0.532], ["P", "2i", 0.4358, 0.8934, 0.9366], ["S", "2i", 0.1312, 0.5367, 0.7503], ["S", "2i", 0.1908, 0.7867, 0.4348], ["S", "2i", 0.2082, 0.8056, 0.0585], ["S", "2i", 0.3286, 0.3375, 0.4592], ["S", "2i", 0.356, 0.3119, 0.0621], ["S", "2i", 0.3765, 0.0112, 0.7429]], "relaxed_in": "r²SCAN", "starting_structure": "a guess, made by putting other elements into another crystal's structure, and relaxing or resizing it with learned potentials"}, "values": {"sites": {"Na": {"Vzz_1e21_V_per_m2": 0.73, "asymmetry": 0.94, "Vzz_axis": "towards a neighbouring S", "isotope": "23Na", "quadrupole_coupling_size_MHz": 1.84, "highest_NQR_line_MHz": 1.05}, "Nd": {"Vzz_1e21_V_per_m2": null}, "P1": {"Vzz_1e21_V_per_m2": 0.9, "asymmetry": 0.91}, "P2": {"Vzz_1e21_V_per_m2": 1.21, "asymmetry": 0.41}, "S1": {"Vzz_1e21_V_per_m2": 17.6, "asymmetry": 0.29, "isotope": "33S", "quadrupole_coupling_size_MHz": 29.5, "highest_NQR_line_MHz": 15.0}, "S2": {"Vzz_1e21_V_per_m2": 17.7, "asymmetry": 0.24, "isotope": "33S", "quadrupole_coupling_size_MHz": 29.8, "highest_NQR_line_MHz": 15.0}, "S3": {"Vzz_1e21_V_per_m2": 17.8, "asymmetry": 0.2, "isotope": "33S", "quadrupole_coupling_size_MHz": 29.9, "highest_NQR_line_MHz": 15.1}, "S4": {"Vzz_1e21_V_per_m2": 17.1, "asymmetry": 0.13, "isotope": "33S", "quadrupole_coupling_size_MHz": 28.6, "highest_NQR_line_MHz": 14.4}, "S5": {"Vzz_1e21_V_per_m2": 17.2, "asymmetry": 0.19, "isotope": "33S", "quadrupole_coupling_size_MHz": 28.8, "highest_NQR_line_MHz": 14.5}, "S6": {"Vzz_1e21_V_per_m2": 18.3, "asymmetry": 0.23, "isotope": "33S", "quadrupole_coupling_size_MHz": 30.7, "highest_NQR_line_MHz": 15.5}}}, "ground_state": {"method": "r²SCAN", "program": "our DFT code", "energy_above_hull_meV_per_atom": 0, "magnetic_order_without_4f_moments": "none"}, "notes_on_the_results": {"notes": ["In 10²¹ V/m², Vzz comes out as +5.15 (asymmetry 0.81) at Nd. That isn't given as a value, since the 4f electrons are frozen as a round shell, which leaves out their own gradient.", "Where the asymmetry is near 1, Vzz's sign and axis say little."]}, "run_times": {"this_property": ["Our DFT code, r²SCAN single point with electric field gradients (20 atoms, 80 k-points): 19 s on 16 vCPUs (Intel Xeon)."]}}